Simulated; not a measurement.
{"formula": "RuO2", "space_group": "Pbcn", "property": "Bader charges", "method": {"name": "r²SCAN, with Bader's analysis of the density", "program": "our DFT code", "known_error": "In our tests on over 100 crystals, our DFT code's and VASP's mean charges of an element differed by 0.01 e in the median, and by about 0.3 e at most, in perchlorates, where our DFT code's match a calculation with all the electrons."}, "notes": ["A Bader charge is not an oxidation state: in a salt it's usually smaller, and in an alloy it also counts how the atoms share the space.", "Our own script averages the atoms' charges, and gives any maximum of the density on a bond between two like atoms of a non-metal or metalloid to those atoms.", "Electrons between the atoms, as in an electride, count as an atom's unless the density has a maximum there.", "The remaining notes are on the crystal's structure and ground state.", "Without a U, r²SCAN can turn an insulating oxide or halide with moments into a metal.", "r²SCAN can give a metal moments that are too large, or that the real one lacks, and can choose the wrong order."], "caution": "The crystal's structure or ground state is in some doubt; see the notes after the results.", "structure": {"cell": {"a": 4.349, "b": 5.575, "c": 5.119}, "sites": [["Ru", "4c", 0, 0.1442, 0.25], ["O", "8d", 0.2375, 0.1155, 0.5819]], "relaxed_in": "r²SCAN", "starting_structure": "a calculated one from the Open Quantum Materials Database"}, "values": {"mean_charges_e": {"Ru": 1.87, "O": -0.93}, "mean_basin_volumes_Å3": {"Ru": 10.6, "O": 10.2}}, "ground_state": {"method": "r²SCAN", "program": "our DFT code", "energy_above_hull_meV_per_atom": 49, "magnetic_order": "antiferromagnetic"}, "notes_on_the_results": {"notes": ["The remaining notes are on the crystal's structure and ground state.", "The crystal lies 49 meV per atom above another structure of this formula, a measured one (COD 9007541) in space group P4_2/mnm.", "The ground state leaves out spin–orbit coupling, which is strong on Ru, and can change or remove the moments, and with them the order and any gap."]}, "run_times": {"this_property": ["Our DFT code, r²SCAN single point with Bader charges (12 atoms, 672 k-points, spin-polarised): 78 s on 16 vCPUs (Intel Xeon)."]}}